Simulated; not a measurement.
{"formula": "Y2CuGeBi", "space_group": "P6_3/mmc", "property": "band gap", "method": {"name": "HSE06, without phonons or spin–orbit coupling, but for the values that name the coupling", "program": "dft", "known_error": "In our tests HSE06 closed several narrow gaps, of up to 0.3 eV, and an optical one of 0.75 eV. A zero can also be false where the real crystal has a lower symmetry."}, "values": {"band_gap_eV": 0.0, "band_gap_with_spin_orbit_eV": 0.0}, "structure": {"cell": {"a": 4.266, "c": 15.111}, "sites": [["Y", "4f", "1/3", "2/3", 0.6259], ["Cu", "2b", 0, 0, 0.25], ["Ge", "2c", "1/3", "2/3", 0.25], ["Bi", "2a", 0, 0, 0]], "relaxed_in": "r²SCAN", "starting_structure": "a calculated one, made by putting other elements into a structure from the Materials Project or the Crystallography Open Database and relaxing it with the learned potential PET-OMat"}, "ground_state": {"method": "r²SCAN", "program": "dft", "energy_above_hull_meV_per_atom": 25, "band_gap_eV": 0.0, "band_gap_with_spin_orbit_eV": 0.0, "magnetic_order": "none"}, "notes_on_the_results": {"notes": ["When HSE06 is made self-consistent with spin–orbit coupling, there is still no gap."]}, "run_times": {"this_property": ["HSE06 single point with band energies (10 atoms, 98 k-points, bands at 3 k-points): 2.0 min on 16 vCPUs (Intel Xeon).", "r²SCAN+SOC single point with band energies (10 atoms, 192 k-points, with a search for the band edges over many further k-points): 11 s on 16 vCPUs (AMD EPYC).", "HSE06+SOC single point with band energies (10 atoms, 98 k-points, bands at 2 k-points): 2.6 min on 32 vCPUs (AMD EPYC).", "Together these used 1.9 vCPU-hours."]}}